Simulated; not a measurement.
{"material": "amorphous SiO₂/largely crystalline HfO₂ with an oxide layer of 75% Ca and 25% Sn", "family": "dipole layers between amorphous silica and largely crystalline hafnia", "design": {"dopant": "Sn", "codopant": "Ca", "share": 75}, "added_cations_1e14_per_cm2": {"Ca": 5.44, "Sn": 1.81}, "method": "Learned potentials made this structure. NEP89 quenched the two films, and PET-MAD relaxed them, and then, with every mass set to 25 u, melted the middle of the stack at 5000 K, held it at 3200 K for 4.5 ps, cooled it to 1400 K in 9 ps and then to 100 K, and relaxed it. r²SCAN at 500 eV (PAW, Γ point, dipole correction) then relaxed it for up to 12 steps, towards 0.12 eV/Å. Atoms tagged 0 stayed where the potentials put them, and those tagged 2 moved as one body. The undoped stacks' and crystalline oxides' values were calculated beforehand in the DFT code, with the same PAW files. A threshold shift is the vacuum step of a blank, which is the same stack with a layer of HfO₂, less this stack's.", "check_against_measurements": "This method missed its check: for six elements, differences between mean shifts were 0.32 V off, where 0.25 was allowed and predicting no change gives 0.44. That supports a large change's direction, and not its size. The other quantities are unchecked. No measured shift was compared for Ca. No measured shift was compared for Sn.", "limits": "There is no silicon channel, gate metal or fixed charge, and the layer was put at the interface by hand. The potentials have no explicit long-range electrostatics. PET-MAD's energies favour large dipoles more than r²SCAN's do, so it probably exaggerates differences between layers. The slab's free faces can set its gap. The melt's height is fixed by an assumed volume for each oxide, which the added thickness mostly repeats.", "note": "This is one small glass. Its step scatters from glass to glass by 0.6 to 1.2 V, depending on the layer, so only the mean of many is a prediction. A state's shares are as the DFT code divides it among the atoms, and another division would give other shares.", "zero_of_the_shifts": "The blank only adds HfO₂ to HfO₂, which should shift nothing, yet its vacuum step lies 0.26 ± 0.05 V from that of the stack with no layer, for an unknown cause. So the zero of these shifts is unsure by about that much, and those from the blank were mostly more negative than the measured ones.", "threshold_shift_of_all_cells_V": {"mean": -0.666, "standard_error": 0.08, "cells": 123, "mean_from_the_stack_with_no_layer": -0.394}, "r2SCAN": {"vacuum_step_hafnia_less_silica_eV": -1.615, "slab_gap_eV": 3.559, "highest_filled_state_shares": {"Si": 0.03, "O": 0.95, "Hf": 0.0, "Ca": 0.02, "Sn": 0.0}, "lowest_empty_state_shares": {"Si": 0.01, "O": 0.55, "Hf": 0.21, "Ca": 0.01, "Sn": 0.23}, "threshold_shift_V": 0.219, "largest_force_left_eV_per_angstrom": 0.097, "dopants": {"Ca": {"effective_coordination_number": 4.89, "oxygen_bond_angstrom": 2.317, "share_of_its_oxygens_on_Si": 0.74, "share_of_its_oxygens_on_Hf": 0.26}, "Sn": {"effective_coordination_number": 5.52, "oxygen_bond_angstrom": 2.052, "share_of_its_oxygens_on_Si": 0.09, "share_of_its_oxygens_on_Hf": 0.91}}, "Si_O_Si_bridges": 41, "oxygens_on_one_Si": 14, "O_O_bonds": 0}, "structure_from_the_learned_potentials": {"cell_angstrom": [10.5, 10.5, 29.0], "elements": "Si O O Si O O O O O O O O O O Si O O O O Si O Si O Si O O O Si O O Si O Si Si O O O O O Si O O Si Si Si Si Si O O O O O O Si Si O O O Si Si Si Si O O O O O O Si Si O O O O Hf O O Hf Hf O O Hf O O O O O Hf Hf O O Hf Hf O O Hf O O O O O Hf O O O Hf Hf Hf O O Hf O O O Hf O O O O O O O O Hf O Hf Hf Hf Hf O O O O O O O O Hf Hf Hf Hf O O O Ca O O Sn O O Ca Ca O O O Ca O O Ca Sn O Ca", "tags": "100111110011010010000000101011011001100100010100000110010011110011111001221221222221111112221121211121212221121212221122112211212111221212221111111111111111111111", "positions_angstrom": [[5.706, 5.249, 10.037], [6.033, 1.217, 6.469], [3.886, 8.082, 8.785], [3.402, 4.948, 11.861], [0.71, 2.351, 11.82], [0.397, 6.727, 12.09], [0.028, 0.773, 9.487], [7.66, 2.1, 11.296], [4.447, 2.524, 8.195], [1.002, 2.716, 5.432], [4.126, 0.25, 12.238], [9.165, 0.846, 13.091], [8.086, 0.843, 8.154], [1.658, 7.589, 10.021], [3.244, 1.565, 8.725], [6.092, 9.52, 8.001], [2.039, 5.025, 11.025], [9.304, 9.105, 8.203], [6.905, 5.936, 6.197], [1.547, 9.244, 6.036], [5.449, 5.414, 8.448], [9.769, 4.477, 8.664], [0.288, 3.91, 7.564], [2.596, 6.413, 6.159], [6.812, 10.466, 12.541], [10.462, 9.365, 5.756], [8.513, 10.209, 10.606], [6.982, 0.121, 7.171], [6.102, 6.084, 13.453], [4.517, 4.425, 10.814], [2.14, 1.703, 6.047], [8.868, 4.312, 12.144], [5.321, 6.902, 12.388], [4.805, 9.402, 8.972], [7.857, 9.764, 6.103], [9.185, 3.319, 9.585], [1.736, 8.159, 13.865], [8.753, 5.523, 7.974], [1.642, 5.239, 5.561], [1.0, 1.168, 10.772], [5.622, 3.816, 6.296], [9.032, 7.354, 6.14], [8.516, 5.862, 6.41], [8.119, 0.667, 11.898], [4.952, 2.414, 6.645], [7.666, 4.696, 16.598], [9.152, 8.893, 6.568], [4.192, 6.049, 6.139], [2.104, 0.169, 5.495], [2.278, 7.878, 5.454], [9.487, 4.816, 5.549], [2.512, 1.695, 10.162], [9.746, 7.578, 14.236], [5.515, 5.344, 6.812], [2.284, 7.912, 8.536], [5.431, 9.498, 10.429], [2.138, 6.531, 7.714], [2.01, 1.713, 7.683], [9.137, 10.496, 9.126], [0.634, 6.982, 13.715], [0.984, 6.195, 10.688], [8.222, 3.559, 10.896], [3.814, 0.082, 8.563], [1.738, 9.137, 7.639], [10.471, 5.565, 9.665], [8.689, 6.46, 19.64], [5.833, 6.674, 10.828], [1.263, 10.367, 11.71], [5.426, 9.912, 12.002], [0.465, 4.179, 5.974], [3.65, 2.209, 5.697], [5.163, 8.474, 12.743], [7.282, 10.067, 23.502], [2.034, 3.056, 23.519], [7.548, 8.263, 19.391], [2.034, 10.06, 23.507], [4.477, 6.553, 23.568], [2.304, 8.269, 19.415], [5.906, 3.056, 22.028], [9.721, 3.06, 23.565], [7.281, 3.063, 23.495], [0.661, 10.061, 22.035], [9.723, 6.563, 23.559], [3.462, 2.819, 19.384], [0.496, 10.332, 16.228], [3.372, 0.682, 17.621], [6.153, 3.085, 19.882], [7.344, 4.822, 19.42], [10.221, 6.571, 18.324], [2.034, 6.563, 23.518], [4.478, 3.051, 23.563], [0.663, 3.062, 22.044], [2.57, 4.729, 19.46], [0.964, 3.054, 19.972], [10.047, 4.811, 21.75], [4.891, 9.97, 18.404], [2.07, 8.308, 21.555], [8.573, 10.072, 19.52], [1.092, 4.843, 18.045], [4.436, 4.765, 18.37], [7.318, 8.31, 21.55], [2.751, 4.593, 15.134], [10.045, 8.312, 21.744], [0.853, 10.084, 19.678], [2.073, 4.813, 21.562], [8.576, 8.311, 23.132], [3.326, 1.303, 23.141], [7.573, 1.378, 19.391], [8.699, 3.197, 19.736], [7.32, 4.818, 21.546], [2.291, 1.203, 19.454], [4.477, 10.053, 23.566], [1.358, 2.98, 15.064], [9.723, 10.061, 23.558], [8.573, 1.311, 23.129], [7.317, 1.312, 21.544], [6.918, 3.528, 17.494], [6.157, 6.511, 19.828], [10.046, 1.314, 21.745], [4.79, 1.304, 21.744], [3.441, 9.99, 19.845], [0.892, 6.652, 19.945], [4.795, 4.807, 21.753], [3.326, 8.303, 23.141], [9.121, 1.42, 17.95], [4.841, 6.654, 17.746], [8.573, 4.811, 23.133], [10.102, 10.003, 18.018], [5.908, 10.057, 22.033], [2.609, 0.272, 14.654], [8.214, 4.422, 15.157], [1.035, 8.114, 17.819], [2.07, 1.316, 21.556], [4.794, 8.305, 21.75], [3.408, 6.599, 19.428], [7.283, 6.562, 23.512], [1.14, 1.812, 17.852], [0.664, 6.562, 22.041], [5.912, 6.557, 22.038], [3.329, 4.804, 23.146], [10.191, 3.158, 18.393], [3.666, 8.428, 17.735], [6.162, 10.04, 19.968], [3.705, 6.497, 12.293], [2.364, 8.738, 15.921], [6.004, 1.157, 17.972], [6.145, 8.418, 17.933], [2.122, 1.437, 16.13], [9.042, 8.245, 17.869], [7.032, 4.417, 10.24], [9.952, 2.995, 13.585], [2.76, 8.82, 12.004], [3.68, 3.026, 16.28], [3.682, 6.102, 16.121], [3.354, 4.077, 13.238], [8.226, 5.976, 13.535], [9.024, 4.846, 17.643], [1.158, 5.63, 14.451], [2.766, 1.756, 12.898], [4.955, 2.894, 17.916], [6.739, 5.943, 17.108], [0.094, 9.88, 13.902]]}, "structure_after_r2SCAN": {"cell_angstrom": [10.5, 10.5, 29.0], "elements": "Si O O Si O O O O O O O O O O Si O O O O Si O Si O Si O O O Si O O Si O Si Si O O O O O Si O O Si Si Si Si Si O O O O O O Si Si O O O Si Si Si Si O O O O O O Si Si O O O O Hf O O Hf Hf O O Hf O O O O O Hf Hf O O Hf Hf O O Hf O O O O O Hf O O O Hf Hf Hf O O Hf O O O Hf O O O O O O O O Hf O Hf Hf Hf Hf O O O O O O O O Hf Hf Hf Hf O O O Ca O O Sn O O Ca Ca O O O Ca O O Ca Sn O Ca", "tags": "100111110011010010000000101011011001100100010100000110010011110011111001221221222221111112221121211121212221121212221122112211212111221212221111111111111111111111", "positions_angstrom": [[5.681, 5.203, 10.026], [6.033, 1.217, 6.469], [3.886, 8.082, 8.785], [3.356, 4.931, 11.83], [0.637, 2.322, 11.734], [0.215, 6.656, 12.021], [0.021, 0.777, 9.408], [7.64, 2.018, 11.242], [4.447, 2.524, 8.195], [1.002, 2.716, 5.432], [4.166, 0.278, 12.148], [9.151, 0.799, 13.058], [8.086, 0.843, 8.154], [1.645, 7.587, 10.024], [3.244, 1.565, 8.725], [6.092, 9.52, 8.001], [1.985, 5.033, 11.023], [9.304, 9.105, 8.203], [6.905, 5.936, 6.197], [1.547, 9.244, 6.036], [5.449, 5.414, 8.448], [9.769, 4.477, 8.664], [0.288, 3.91, 7.564], [2.596, 6.413, 6.159], [6.833, 10.375, 12.526], [10.462, 9.365, 5.756], [8.548, 10.158, 10.588], [6.982, 0.121, 7.171], [6.062, 6.11, 13.499], [4.46, 4.411, 10.777], [2.14, 1.703, 6.047], [8.82, 4.266, 12.035], [5.294, 6.878, 12.389], [4.805, 9.402, 8.972], [7.857, 9.764, 6.103], [9.166, 3.288, 9.53], [1.667, 7.984, 13.715], [8.753, 5.523, 7.974], [1.642, 5.239, 5.561], [0.97, 1.154, 10.695], [5.622, 3.816, 6.296], [9.032, 7.354, 6.14], [8.516, 5.862, 6.41], [8.115, 0.605, 11.866], [4.952, 2.414, 6.645], [7.606, 4.431, 16.313], [9.152, 8.893, 6.568], [4.192, 6.049, 6.139], [2.104, 0.169, 5.495], [2.278, 7.878, 5.454], [9.487, 4.816, 5.549], [2.503, 1.703, 10.154], [9.67, 7.456, 14.215], [5.515, 5.344, 6.812], [2.284, 7.912, 8.536], [5.465, 9.438, 10.414], [2.138, 6.531, 7.714], [2.01, 1.713, 7.683], [9.134, 10.486, 9.102], [0.527, 6.849, 13.634], [0.941, 6.2, 10.661], [8.179, 3.481, 10.816], [3.814, 0.082, 8.563], [1.738, 9.137, 7.639], [10.459, 5.573, 9.625], [8.641, 6.148, 19.327], [5.869, 6.603, 10.859], [1.257, 10.339, 11.601], [5.432, 9.882, 11.968], [0.465, 4.179, 5.974], [3.65, 2.209, 5.697], [5.095, 8.459, 12.716], [7.212, 9.767, 23.194], [1.964, 2.756, 23.212], [7.498, 7.963, 19.086], [1.965, 9.76, 23.2], [4.408, 6.252, 23.261], [2.251, 7.977, 19.136], [5.837, 2.756, 21.72], [9.652, 2.759, 23.258], [7.212, 2.763, 23.188], [0.592, 9.761, 21.728], [9.654, 6.263, 23.252], [3.398, 2.518, 19.08], [0.455, 10.068, 15.993], [3.26, 0.326, 17.32], [6.089, 2.788, 19.568], [7.291, 4.534, 19.117], [10.17, 6.274, 18.006], [1.964, 6.263, 23.21], [4.408, 2.75, 23.256], [0.594, 2.762, 21.737], [2.5, 4.438, 19.16], [0.894, 2.794, 19.666], [9.977, 4.51, 21.442], [4.832, 9.687, 18.127], [2.001, 8.008, 21.248], [8.521, 9.773, 19.228], [1.083, 4.548, 17.671], [4.385, 4.481, 18.111], [7.249, 8.01, 21.243], [2.578, 4.407, 15.05], [9.975, 8.012, 21.436], [0.799, 9.787, 19.397], [2.004, 4.513, 21.255], [8.507, 8.011, 22.825], [3.256, 1.003, 22.833], [7.511, 1.08, 19.082], [8.631, 2.9, 19.425], [7.25, 4.518, 21.239], [2.232, 0.902, 19.166], [4.407, 9.753, 23.258], [1.244, 2.765, 14.914], [9.654, 9.761, 23.251], [8.504, 1.011, 22.822], [7.247, 1.011, 21.236], [6.854, 3.237, 17.164], [6.097, 6.222, 19.528], [9.976, 1.014, 21.438], [4.721, 1.004, 21.436], [3.398, 9.71, 19.584], [0.836, 6.321, 19.628], [4.726, 4.507, 21.445], [3.256, 8.002, 22.834], [9.052, 1.12, 17.658], [4.794, 6.386, 17.519], [8.504, 4.51, 22.825], [10.041, 9.688, 17.741], [5.838, 9.756, 21.726], [2.492, 0.078, 14.362], [8.165, 4.214, 14.866], [0.97, 7.845, 17.546], [2.0, 1.015, 21.248], [4.724, 8.004, 21.443], [3.35, 6.305, 19.176], [7.214, 6.262, 23.204], [1.069, 1.516, 17.591], [0.595, 6.261, 21.733], [5.843, 6.257, 21.73], [3.259, 4.504, 22.838], [10.126, 2.859, 18.088], [3.612, 8.138, 17.508], [6.116, 9.759, 19.665], [3.691, 6.467, 12.266], [2.329, 8.56, 15.723], [5.922, 0.881, 17.677], [6.092, 8.143, 17.648], [2.061, 1.197, 15.88], [8.974, 7.94, 17.582], [6.95, 4.283, 10.178], [9.864, 2.946, 13.498], [2.773, 8.835, 11.987], [3.595, 2.756, 16.049], [3.584, 5.881, 15.946], [3.275, 4.019, 13.175], [8.182, 5.916, 13.371], [8.977, 4.541, 17.337], [1.006, 5.461, 14.338], [2.718, 1.726, 12.745], [4.91, 2.629, 17.64], [6.703, 5.662, 16.884], [0.069, 9.768, 13.725]]}, "run_times": ["melt and quench of 2 cells with the learned potential PET-MAD, 64 runs (162 atoms): 1,901 to 6,134 s each on 4 vCPUs (AMD EPYC, Intel Xeon).", "r²SCAN relaxation, 128 runs (162 atoms): 123 to 1,045 s each on 16 vCPUs (AMD EPYC, Intel Xeon).", "HSE06 single point, 4 runs (162 atoms): 644 to 1,051 s each on 16 vCPUs (Intel Xeon)."]}